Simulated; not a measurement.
{"material": "amorphous Y₅₆Zr₄₄ oxide", "family": "amorphous high-κ oxides", "design": {"base": "Zr", "second": "Y", "second_percent": 56, "third": null, "third_percent": 0, "fourth": null, "fourth_percent": 0, "nitrogen": 0}, "nominal_atomic_percent": {"O": 63.24, "Y": 20.59, "Zr": 16.18}, "method": "One cell of this glass, which learned potentials quenched from the melt and DFT then relaxed. One cell's values scatter about the glass's. Springs kept the hot anions from pairing. So fast a quench leaves more disorder than a real glass has, and the composition may really crystallise or unmix. VASP then calculated the cells in r²SCAN+rVV10 at one k-point, without spin. A cell counts as relaxed if no force is over 0.15 eV/Å. A learned potential proposes how the ions follow a strain or a field, and directions in which it slides are pinned. That can leave one cell's modulus a fifth too high. The moduli are Voigt's averages, an upper bound. Neighbours are counted within 1.32 times the cation's usual distance to its three nearest anions, and their means are over the cations. The mean bond length averages each kind of bond's median. The formation energy is from the elements' crystals and molecules, whose runs had their own cutoff and k-meshes, with no correction. The electrons' responses are plain r²SCAN's. The spectrum is of independent electrons on a finer mesh, with the empty bands raised by HSE06's shift. Tauc's line is fitted where α is 30,000 to 200,000 per cm, and no gap is given where it ends well below the cells' lowest transitions. The index is at 633 nm, from ε∞ in a finite field, with that spectrum's dispersion.", "check_against_measurements": {"summary": "Against measurements on dense films and bulk glasses of oxides and oxynitrides, this method's mean error, and its root-mean-square error in a change, were: density 1% low and 5% (45 cases); Young's modulus 18% low and 21% (29 cases); index 1% high and 3% (34 cases); dielectric constant κ 3% low and 37% (76 cases); Tauc gap 13% low and 23% (31 cases, and 1 with no value). Over amorphous materials of all sorts, they were 1% high and 2% for 50 bond lengths, and 1% high and 13% for 53 coordination numbers. No formation energy or thermal conductivity was compared.", "properties": {"density": {"bar": "met", "least_change_taken_as_resolved": "12%"}, "Young's modulus": {"bar": "missed, with an error in a change of 21% (23% among films), against a bar of 11% and 64% for predicting no change", "least_change_taken_as_resolved": "26%"}, "refractive index": {"bar": "missed, with an error in a change of 4.1% among films, against a bar of 3.5% and 19% for predicting no change", "least_change_taken_as_resolved": "7%"}, "dielectric constant κ": {"bar": "missed, with an error in a change of 37% (45% among films), against a bar of 15% and 90% for predicting no change", "least_change_taken_as_resolved": "57%"}, "Tauc gap": {"bar": "missed, with an error in a change of 23%, against a bar of 9% and 39% for predicting no change", "least_change_taken_as_resolved": "26%"}, "mean bond length": {"bar": "missed, with an error in a change of 2.7% among films, against a bar of 2% and 22% for predicting no change", "least_change_taken_as_resolved": "4%"}, "mean coordination number": {"bar": "missed, with an error in a change of 13% (15% among films), against a bar of 10% and 69% for predicting no change", "least_change_taken_as_resolved": "17%"}}}, "known_limit": "In the comparison with measurements, five of nine films with much La or Zr had a calculated κ of 1.6 to 1.8 times the measured one, though two of LaLuO₃ had a third too little. So a rise in κ that comes from adding either may not be real.", "atoms_in_the_cell": {"O": 65, "Y": 22, "Zr": 16}, "density_g_per_cm3": 5.197, "youngs_modulus_gpa": 112.256, "mean_coordination": 6.289, "mean_bond_length_angstrom": 2.235, "formation_energy_ev_per_atom": -3.763, "static_dielectric_constant": 21.161, "refractive_index": 2.051, "tauc_gap_ev": 5.26, "bulk_modulus_gpa": 118.126, "shear_modulus_gpa": 41.836, "electronic_dielectric_constant": 4.078, "hse06_gap_between_levels_at_gamma_ev": 5.074, "failures": [], "structure_from_the_learned_potential": {"cubic_cell_side_angstrom": 11.261, "positions_angstrom": {"O": [[2.253, 2.408, 2.41], [9.884, 0.805, 3.801], [6.374, 5.961, 9.65], [4.688, 3.525, 4.532], [7.319, 3.982, 0.63], [0.806, 4.988, 9.904], [1.33, 10.881, 8.58], [9.735, 3.023, 10.237], [0.078, 9.898, 6.239], [3.779, 1.203, 0.462], [10.073, 6.784, 4.781], [0.467, 7.375, 7.232], [9.145, 9.648, 7.751], [6.898, 1.532, 6.195], [3.709, 9.973, 1.213], [8.541, 9.198, 5.099], [4.702, 6.307, 6.86], [9.199, 6.868, 7.614], [3.202, 6.092, 3.606], [6.555, 8.842, 10.037], [10.016, 6.081, 1.948], [3.701, 0.991, 9.009], [0.537, 7.744, 9.974], [9.355, 10.903, 0.78], [1.148, 10.679, 0.161], [3.342, 8.975, 6.82], [6.419, 8.781, 6.891], [2.105, 3.303, 7.958], [2.46, 10.171, 3.652], [3.572, 9.346, 9.671], [7.701, 4.384, 7.361], [1.301, 7.675, 1.403], [7.241, 6.545, 4.795], [6.356, 2.355, 10.026], [9.17, 8.77, 10.52], [3.032, 6.853, 8.82], [4.269, 7.21, 0.855], [10.05, 9.058, 2.62], [7.207, 1.432, 3.343], [9.809, 0.299, 9.6], [1.499, 1.882, 5.286], [6.199, 10.575, 5.036], [6.968, 8.912, 2.799], [7.71, 3.779, 4.759], [0.073, 1.881, 7.553], [10.836, 4.583, 7.511], [9.252, 5.707, 10.122], [2.274, 5.176, 6.374], [4.513, 8.317, 4.361], [4.408, 0.679, 3.379], [2.067, 4.953, 1.431], [1.212, 4.21, 4.032], [6.999, 11.185, 8.562], [3.751, 4.731, 10.261], [4.981, 3.69, 7.609], [4.605, 3.703, 1.59], [0.74, 0.421, 2.519], [6.801, 11.042, 0.587], [9.19, 0.644, 6.425], [1.34, 7.929, 4.198], [4.253, 0.981, 6.229], [10.595, 2.828, 1.799], [7.239, 6.999, 0.865], [1.213, 2.051, 10.414], [10.322, 3.261, 5.067]], "Y": [[0.275, 9.989, 4.0], [6.046, 1.989, 0.853], [7.657, 4.007, 9.426], [2.326, 1.204, 7.353], [5.511, 5.422, 0.427], [1.772, 8.757, 8.318], [5.564, 1.616, 8.15], [6.035, 4.778, 5.957], [5.708, 9.013, 0.851], [2.268, 6.497, 10.984], [10.851, 1.1, 0.334], [2.881, 7.089, 5.621], [9.138, 5.1, 5.932], [10.999, 8.99, 0.512], [2.738, 3.22, 0.212], [3.068, 8.206, 2.574], [9.438, 4.383, 0.791], [8.287, 10.754, 2.673], [4.981, 8.048, 8.385], [0.637, 6.191, 3.044], [3.983, 10.321, 5.196], [8.682, 7.347, 3.039]], "Zr": [[3.239, 4.17, 3.149], [8.13, 10.53, 10.25], [7.553, 10.619, 6.702], [7.86, 7.224, 10.279], [0.934, 3.688, 6.108], [10.851, 6.325, 8.789], [0.15, 3.191, 9.137], [8.638, 2.012, 4.939], [9.972, 8.247, 6.345], [6.458, 8.395, 4.876], [2.888, 11.033, 10.38], [3.5, 4.916, 8.131], [10.567, 11.222, 7.76], [2.823, 0.346, 2.202], [5.556, 1.688, 4.638], [0.338, 2.225, 3.451]]}}, "structure_relaxed_by_dft": {"cubic_cell_side_angstrom": 11.249, "positions_angstrom": {"O": [[2.246, 2.41, 2.401], [9.873, 0.789, 3.798], [6.366, 5.951, 9.636], [4.69, 3.527, 4.517], [7.313, 3.964, 0.634], [0.824, 4.973, 9.887], [1.322, 10.878, 8.588], [9.724, 3.014, 10.226], [0.084, 9.89, 6.237], [3.777, 1.209, 0.462], [10.065, 6.774, 4.777], [0.472, 7.367, 7.228], [9.139, 9.637, 7.738], [6.896, 1.523, 6.189], [3.721, 9.965, 1.223], [8.526, 9.192, 5.094], [4.687, 6.304, 6.867], [9.186, 6.871, 7.616], [3.18, 6.088, 3.607], [6.552, 8.834, 10.016], [10.015, 6.076, 1.941], [3.705, 0.985, 8.995], [0.531, 7.733, 9.973], [9.357, 10.867, 0.783], [1.145, 10.655, 0.166], [3.329, 8.984, 6.819], [6.385, 8.796, 6.873], [2.103, 3.29, 7.946], [2.454, 10.166, 3.654], [3.572, 9.335, 9.68], [7.689, 4.382, 7.353], [1.305, 7.677, 1.413], [7.238, 6.533, 4.798], [6.344, 2.354, 10.019], [9.165, 8.754, 10.487], [3.016, 6.86, 8.809], [4.271, 7.202, 0.855], [10.03, 9.043, 2.628], [7.207, 1.433, 3.327], [9.795, 0.301, 9.591], [1.503, 1.863, 5.269], [6.199, 10.577, 5.006], [6.957, 8.893, 2.795], [7.694, 3.776, 4.746], [0.078, 1.881, 7.532], [10.821, 4.581, 7.497], [9.248, 5.696, 10.109], [2.271, 5.168, 6.368], [4.505, 8.308, 4.366], [4.397, 0.69, 3.372], [2.058, 4.954, 1.429], [1.204, 4.196, 4.03], [7.0, 11.177, 8.546], [3.749, 4.737, 10.253], [4.971, 3.685, 7.598], [4.593, 3.703, 1.586], [0.73, 0.418, 2.502], [6.803, 11.027, 0.597], [9.188, 0.655, 6.418], [1.332, 7.933, 4.208], [4.259, 0.981, 6.223], [10.585, 2.823, 1.787], [7.239, 6.984, 0.864], [1.218, 2.035, 10.396], [10.31, 3.255, 5.057]], "Y": [[0.267, 9.991, 3.998], [6.032, 1.981, 0.858], [7.66, 3.992, 9.414], [2.332, 1.191, 7.342], [5.512, 5.41, 0.426], [1.767, 8.754, 8.326], [5.56, 1.618, 8.134], [6.014, 4.778, 5.945], [5.701, 9.003, 0.842], [2.273, 6.5, 10.981], [10.832, 1.093, 0.332], [2.863, 7.092, 5.629], [9.118, 5.094, 5.918], [10.974, 8.976, 0.523], [2.728, 3.226, 0.208], [3.073, 8.198, 2.578], [9.431, 4.376, 0.796], [8.27, 10.734, 2.67], [4.974, 8.048, 8.384], [0.641, 6.186, 3.046], [3.982, 10.311, 5.191], [8.668, 7.329, 3.029]], "Zr": [[3.233, 4.162, 3.147], [8.121, 10.511, 10.229], [7.547, 10.612, 6.681], [7.851, 7.212, 10.257], [0.934, 3.674, 6.101], [10.842, 6.313, 8.784], [0.154, 3.18, 9.122], [8.631, 2.004, 4.928], [9.971, 8.235, 6.338], [6.459, 8.388, 4.864], [2.877, 11.03, 10.377], [3.491, 4.917, 8.123], [10.558, 11.211, 7.748], [2.815, 0.35, 2.199], [5.559, 1.684, 4.624], [0.329, 2.219, 3.447]]}}, "run_times": ["melt and quench on the learned potential PET-MAD-S 1.6 (with VASP's single points, to correct its pressure), 6 runs (98 to 103 atoms): 5,870 to 12,470 s each on 4 vCPUs (AMD EPYC).", "r²SCAN+rVV10 relaxation in VASP, 6 runs (98 to 103 atoms): 343 to 1,513 s each on 16 vCPUs (AMD EPYC, Intel Xeon).", "r²SCAN response to a field in VASP, 4 runs (98 to 103 atoms): 2,246 to 3,095 s each on 16 vCPUs (AMD EPYC).", "r²SCAN+rVV10 force constants in VASP, 4 runs (98 to 103 atoms): 531 to 846 s each on 16 vCPUs (AMD EPYC, Intel Xeon).", "r²SCAN+rVV10 elastic constants in VASP, 6 runs (98 to 103 atoms): 692 to 1,309 s each on 16 vCPUs (AMD EPYC, Intel Xeon).", "HSE06 levels in VASP, 4 runs (98 to 103 atoms): 241 to 478 s each on 16 vCPUs (AMD EPYC, Intel Xeon).", "r²SCAN optical spectrum in VASP, 4 runs (98 to 103 atoms): 760 to 1,082 s each on 16 vCPUs (AMD EPYC)."]}